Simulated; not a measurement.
{"formula": "Hf2GaAs3", "space_group": "P-4m2", "property": "relaxed structure and formation energy", "method": {"name": "r²SCAN", "program": "dft", "known_error": "On compounds other than oxides and halides in our tests, it missed measured formation enthalpies by 0.06 eV per atom and volumes by 1.6% on average. Its competing phases and elements may have used any of our builds. Put on one zero, their energies agreed within 0.13 meV per atom in nine of ten, but about one magnetic run in fifty ended in another state."}, "notes": ["A learned potential took the relaxation's first steps, and DFT finished it. No distortion of lower symmetry was looked for, except any that an order of spins or orbitals brings, so the crystal may be unstable against one.", "The values with spin–orbit coupling rest on a further run, with no atom moved. All the others leave it out.", "The hull is built from a list of measured and predicted phases of these elements, in the same method. Most of those were relaxed by a learned potential and then loosely by DFT, which in a few left the potential's cell as it was.", "In our tests the cohesive energies of 22 transition metals missed by 0.4 eV per atom on average, and a compound carries its elements' errors in proportion.", "The states at the Fermi level are averaged over about 0.1 eV.", "A label such as As1 counts that element's sites, in the structure's order.", "Our list of phases has no other structure of this formula, so none was compared."], "values": {"formation_energy_eV_per_atom": -0.804, "energy_above_hull_meV_per_atom": 114, "cohesive_energy_eV_per_atom": 4.83, "band_gap_eV": 0.0, "states_at_fermi_level_per_eV_per_atom": 0.28, "unenhanced_sommerfeld_coefficient_mJ_per_K2_per_mol_of_atoms": 0.67, "density_g_per_cm3": 9.74, "volume_Å3_per_atom": 18.51, "magnetic_order": "none", "formation_energy_with_spin_orbit_eV_per_atom": -0.804, "band_gap_with_spin_orbit_eV": 0.0, "states_at_fermi_level_with_spin_orbit_per_eV_per_atom": 0.28, "dimensions_of_bonding": 3, "is_polar": false, "nearest_neighbours_Å": {"Ga–As": 2.6, "Hf–As": 2.75}, "neighbours": {"Hf": "7 As (4 at 2.75, 1 at 2.85 and 2 at 2.90 Å), 2 Ga at 2.90 Å and 4 Hf at 3.67 Å", "Ga": "4 As at 2.60 Å and 4 Hf at 2.90 Å", "As1": "4 Ga at 2.60 Å and 4 Hf at 2.90 Å", "As2": "5 Hf (4 at 2.75 and 1 at 2.85 Å)"}, "shortest_distances_of_other_pairs_Å": {"Ga–Ga": 3.67}, "lowest_mixture_of_other_formulas": [{"formula": "HfAs", "space_group": "P6_3/mmc", "share_of_atoms": 0.667, "formation_energy_eV_per_atom": -1.151, "structure_is_from": "the Materials Project"}, {"formula": "GaAs", "space_group": "F-43m", "share_of_atoms": 0.333, "formation_energy_eV_per_atom": -0.454, "structure_is_from": "the Materials Project"}], "energy_above_that_mixture_meV_per_atom": 114}, "structure": {"cell": {"a": 3.674, "c": 8.227}, "sites": [["Hf", "2g", 0, 0.5, 0.2725], ["Ga", "1a", 0, 0, 0], ["As", "1b", 0.5, 0.5, 0], ["As", "2g", 0, 0.5, 0.6195]], "relaxed_in": "r²SCAN", "before_relaxation": {"source": "a calculated one from the Alexandria database", "space_group": "P-4m2", "cell": {"a": 3.699, "c": 8.244}, "sites": [["Hf", "2g", 0, 0.5, 0.2711], ["Ga", "1a", 0, 0, 0], ["As", "1b", 0.5, 0.5, 0], ["As", "2g", 0, 0.5, 0.617]]}}, "notes_on_the_results": {"notes": ["Through its 7 As, Hf shares faces with 2 Hf, edges with 6 Hf and 2 Ga, and corners with 8 Hf and 4 Ga. Through its 4 As, Ga shares edges with 4 Hf and 4 Ga, and corners with 8 Hf and 4 Ga (Ga–As–Ga 180°).", "The formation energy is relative to hcp Hf, α-Ga and black As (not its usual form).", "The relaxed crystal is itself among the listed phases, one built by analogy with a form of Hf₂GaSb₃.", "No lower state came from starting with parallel spins.", "Its electrons could fill whole bands, but these overlap the next by at least 1.91 eV."]}, "run_times": {"relaxation_and_ground_state": ["The learned potential PET-MAD, first guess at the structure, which DFT may not use (6 atoms): 11 s on 4 vCPUs (AMD EPYC).", "r²SCAN single point, 5 runs (6 atoms): from 7 s (294 k-points, light settings) to 15 s (768 k-points) on 4 vCPUs (AMD EPYC), summing to 57 s.", "r²SCAN relaxation (6 atoms, 384 k-points, 6 steps): 21 s on 4 vCPUs (AMD EPYC).", "r²SCAN relaxation (6 atoms, 768 k-points, 5 steps): 11 s on 16 vCPUs (AMD EPYC).", "r²SCAN single point with band energies (6 atoms, 384 k-points, bands at 198 k-points): 17 s on 4 vCPUs (AMD EPYC).", "r²SCAN single point with density of states (6 atoms, 216 k-points, 1,728-point k-mesh for the density of states): 15 s on 4 vCPUs (AMD EPYC).", "r²SCAN+SOC single point with density of states (6 atoms, 216 k-points, 1,728-point k-mesh for the density of states): 28 s on 16 vCPUs (AMD EPYC).", "Together these used 18 vCPU-minutes."]}}